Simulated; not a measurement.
{"formula": "Al4CO4", "space_group": "Cmc2_1", "property": "relaxed structure and formation energy", "method": {"name": "r²SCAN", "program": "dft", "known_error": "On oxides and halides in our tests, it missed measured formation enthalpies by 0.07 eV per atom and volumes by 1% on average. Its competing phases and elements may have used one too. Put on one zero, their energies agreed within 0.13 meV per atom in nine of ten, but about one magnetic run in fifty ended in another state."}, "notes": ["A learned potential took the relaxation's first steps, and DFT finished it. No distortion of lower symmetry was looked for, except any that an order of spins or orbitals brings, so the crystal may be unstable against one.", "The hull is built from a list of measured and predicted phases of these elements, in the same method. Most of those were relaxed by a learned potential and then loosely by DFT, which in a few left the potential's cell as it was.", "A label such as Al1 counts that element's sites, in the structure's order.", "The formation energy is relative to fcc Al, graphite and O₂ molecules.", "Our list of phases has no other structure of this formula, so none was compared.", "The gap in r²SCAN is typically 20 to 30% too narrow, by our tests."], "structure": {"cell": {"a": 5.738, "b": 8.539, "c": 9.095}, "sites": [["Al", "4a", 0, 0.0619, 0], ["Al", "4a", 0, 0.3986, 0.0804], ["Al", "8b", 0.2288, 0.3359, 0.7904], ["C", "4a", 0, 0.1952, 0.1747], ["O", "4a", 0, 0.1952, 0.8448], ["O", "4a", 0, 0.4418, 0.7008], ["O", "8b", 0.2449, 0.0652, 0.4661]], "relaxed_in": "r²SCAN", "before_relaxation": {"source": "a measured one from the Crystallography Open Database", "space_group": "Cmc2_1", "cell": {"a": 5.76, "b": 8.537, "c": 9.121}, "sites": [["Al", "4a", 0, 0.06, 0], ["Al", "4a", 0, 0.3983, 0.081], ["Al", "8b", 0.2288, 0.3374, 0.7907], ["C", "4a", 0, 0.197, 0.1757], ["O", "4a", 0, 0.1937, 0.8464], ["O", "4a", 0, 0.4441, 0.6977], ["O", "8b", 0.2436, 0.066, 0.4693]]}}, "values": {"formation_energy_eV_per_atom": -2.51, "energy_above_hull_meV_per_atom": 0, "cohesive_energy_eV_per_atom": 6.21, "band_gap_eV": 4.34, "gap_is_direct": false, "least_direct_gap_eV": 4.48, "density_g_per_cm3": 2.74, "volume_Å3_per_atom": 12.38, "magnetic_order": "none", "dimensions_of_bonding": 3, "is_polar": true, "nearest_neighbours_Å": {"Al–O": 1.75, "Al–C": 1.9}, "neighbours": {"Al1, Al2 and Al3": "3 O at 1.75 to 1.85 Å and 1 C at 1.90 to 1.96 Å [AlO₃C, with angles of 86 to 130°]", "C": "4 Al (2 at 1.90, 1 at 1.94 and 1 at 1.96 Å)", "O1 and O3": "3 Al at 1.80 to 1.85 Å", "O2": "3 Al (1 at 1.75 and 2 at 1.79 Å)"}, "shortest_distances_of_other_pairs_Å": {"Al–Al": 2.63}, "lowest_mixture_of_other_formulas": [{"formula": "Al2O3", "space_group": "R-3c", "share_of_atoms": 0.741, "formation_energy_eV_per_atom": -3.308, "structure_is_from": "the Materials Project"}, {"formula": "Al4C3", "space_group": "R-3m", "share_of_atoms": 0.259, "formation_energy_eV_per_atom": -0.22, "structure_is_from": "the Materials Project"}], "energy_above_that_mixture_meV_per_atom": -2}, "measured": ["Measured at an unlisted temperature: a = 5.760 Å, b = 8.537 Å and c = 9.121 Å (Jeffrey and Slaughter, Acta Crystallographica 16, 177, 1963; COD 2310612). The relaxed volume is 0.6% smaller. In the measured cell, the relaxed fractional coordinates put every atom within 0.05 Å of its measured place.", "The measured enthalpy of formation is −2.652 ± 0.028 eV per atom, at 298.15 K, from vapour pressures, taken here to be of the form with space group Cmc2_1 (assessed by Heyrman and co-authors).", "A measured enthalpy of formation is usually for about 298 K, and from the elements in their standard states. It includes zero-point motion and the heat that the compound and its elements take up from 0 K, which a calculated formation energy leaves out.", "Measured: formation enthalpy -2303 kJ/mol (powder, 298.15 K, vapour pressure measurements).", "Measured: volume 12.46 Å³/atom (diffraction)."], "notes_on_the_results": {"notes": ["Through their 1 C and 3 O, Al1 and Al2 each share corners with 9 Al (Al–C/O–Al 99 to 133°). Through its 1 C and 3 O, Al3 shares an edge with 1 Al, and corners with 7 Al (Al–O/C–Al 110 to 133°).", "The relaxed crystal is itself among the listed phases, one from the Materials Project, and the Materials Project or the COD lists a sample in its space group.", "No moments survive from a start with parallel spins.", "The band gap is indirect, from a point near k = (0.62, 0.04, 0.46) to Γ. The least direct gap lies at Γ. Here k is in the reciprocal axes of the conventional cell."]}, "run_times": {"relaxation_and_ground_state": ["r²SCAN single point, 2 runs (18 atoms): 26 s (48 k-points, spin-polarised) and 28 s (180 k-points) on 4 vCPUs (Intel Xeon).", "r²SCAN relaxation (18 atoms, 48 k-points, 5 steps): 9 s on 4 vCPUs (AMD EPYC).", "r²SCAN single point with band energies (18 atoms, 48 k-points, bands at 56 k-points): 10 s on 16 vCPUs (AMD EPYC).", "r²SCAN single point with band energies (18 atoms, 48 k-points, bands at 31 k-points): 20 s on 4 vCPUs (Intel Xeon).", "Together these used 8.2 vCPU-minutes."]}}